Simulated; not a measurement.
{"formula": "Ti3NbMo", "space_group": "C2/m", "property": "plasma frequency and Fermi velocity", "method": {"name": "r²SCAN", "program": "The DFT code and BoltzTraP2 26.3.1", "known_error": "In our tests on 28 metals, its plasma frequencies missed the measured ones by 13% in the median and were mostly too high, most of all in the magnets Fe and FeSn, at 1.7 and 2.6 times the measured."}, "notes": ["BoltzTraP2 interpolated the bands from 6841 irreducible k-points. The sums over the Fermi surface are at 300 K, without spin–orbit coupling. The plasma frequency is Drude's, unscreened. All electrons are taken to have one mean free path λ, which isn't calculated. Correlations that make electrons heavier are left out.", "These are the figures of the magnetic order that is given, and can change much with that order."], "caution": "The crystal's structure or ground state is in some doubt; see the notes after the results.", "structure": {"cell": {"a": 16.295, "b": 3.194, "c": 6.623, "beta": 101.56}, "sites": [["Ti", "4i", 0.0003, 0, 0.2817], ["Ti", "4i", 0.1922, 0, 0.3619], ["Ti", "4i", 0.4087, 0, 0.9548], ["Nb", "4i", 0.1991, 0, 0.8463], ["Mo", "4i", 0.395, 0, 0.4338]], "relaxed_in": "r²SCAN", "starting_structure": "a calculated one from the Alexandria database"}, "values": {"plasma_frequency_eV": 3.57, "rms_fermi_velocity_1e5_m_per_s": 2.68, "resistivity_times_mean_free_path_1e-16_ohm_m2": 11.1, "lowest_plasma_frequency_eV": 2.43, "highest_plasma_frequency_eV": 4.62, "resistivity_times_mean_free_path_along_best_axis_1e-16_ohm_m2": 6.94, "resistivity_times_mean_free_path_along_worst_axis_1e-16_ohm_m2": 23.4}, "ground_state": {"method": "r²SCAN", "program": "dft", "energy_above_hull_meV_per_atom": 30, "magnetic_order": "antiferromagnetic", "kind_of_order_is_decided_in_this_method": false}, "notes_on_the_results": {"notes": ["The plasma frequency is 4.62 eV along b, 3.32 at 4° from c and 2.43 at 4° from the normal to the bc plane, with a root mean square of 3.57. On their own k-mesh, these sums have 1.14 states per eV and atom at the Fermi level.", "The resistivity times λ is 6.94 × 10⁻¹⁶ Ω m² along b, 12.0 along c and 23.4 normal to the bc plane, with a harmonic mean of 11.1.", "The remaining notes are on the crystal's structure and ground state.", "The magnetic order is undecided, since the lowest states are too close to rank with confidence. Only some starts reach its moments, and DFT often gives such a metal moments that the real one lacks, so this one's may not be real."]}, "run_times": {"this_property": ["r²SCAN single point with band energies, 34 runs (20 atoms, 320 k-points, spin-polarised): from 2.0 min (bands at 122 k-points) to 3.8 min (bands at 320 k-points) on 16 vCPUs (AMD EPYC), summing to 87 min.", "BoltzTraP2, band interpolation and Boltzmann transport, 4 runs (20 atoms): from 5 s (40 bands, 122 irreducible k-points) to 31 s (42 bands, 2,564 irreducible k-points) on 4 vCPUs (AMD EPYC), summing to 54 s.", "BoltzTraP2, band interpolation and Boltzmann transport (20 atoms, 42 bands, 6,841 irreducible k-points): 1.9 min on 32 vCPUs (Intel Xeon).", "Together these used 24 vCPU-hours."]}}